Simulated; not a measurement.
{"material": "amorphous Al₀.₅Ti₀.₅O₁.₅N₀.₁₇ on 4H-SiC", "family": "amorphous insulators on GaN and silicon carbide", "design": {"channel": "4H-SiC", "host": "Ti", "guest": "Al", "share": 0.5, "nitrogen": 0.1}, "what": "band alignment of amorphous Al₀.₅Ti₀.₅O₁.₅N₀.₁₇ on 4H-SiC(0001)", "method": "The line-up is the mean of 10 stacks in r²SCAN, and the insulator's edges are the median of 6 vibrating cells in dielectric-dependent PBE0. All were quenched with the learned potential PET-MAD. The channel's edges are HSE06's, with spin–orbit coupling. The code is our DFT code, but for the channel's lattice and spin–orbit shift and the permittivity, which are VASP's. The interfaces are abrupt, with no interlayer. A stack has a gap if r²SCAN gives it over 0.3 eV at its one k-point. The others are averaged in, and the barriers are unsound if they are the majority. The optical permittivity is from r²SCAN in VASP.", "check_against_measurements": {"summary": "Barriers for holes were compared with 18 photoemission values from three groups, mostly of simple oxides on GaN. A change of insulator within one group's values was 0.63 eV off, against 1.03 eV for predicting no change, but among the metal oxides alone it was hardly better than predicting no change. Barriers for electrons failed the same check (1.6 eV off, no better than no change), and oxynitrides, the interface's own dipole and the other properties are unchecked.", "properties": {"barrier for holes": {"bar": "missed, with an error in a change of 0.63 eV, where 0.5 was allowed and predicting no change gives 1.03", "least_change_taken_as_resolved": "0.65 eV"}}, "failed": {"barrier for electrons": "an error in a change of 1.63 eV, against a bar of 0.50 and 1.60 for predicting no change"}}, "known_limit": "Against 12 measured cases on GaN and SiC, ten of this method's conduction edges were within about 0.8 eV, as often high as low. MgO's was about 3 eV too low, and that of an oxide of Al and Ti 1.5 eV too high. So a change in the barrier for electrons between insulators was no better than predicting none.", "caveats": ["By our own rule, a cell is partly crystallised if its cations' strongest Bragg peak is over half a perfect crystal's. Glassy ones have 0.15 to 0.4 of it, and some lie between.", "The hybrid's gaps of these glasses can miss those of real films by about 2 eV either way. Silica's is 9.9 eV against a measured 8.9 (Afanas'ev and Stesmans, 2000), and MgO's barriers on GaN are 2.3 eV for holes and 0.1 for electrons, against a measured 1.2 and 2.8 (Supardan and colleagues, 2019)."], "why_null": "On GaN, this method put the conduction edge about 3 eV too low for MgO, and 1.5 eV too high for an oxide of Al and Ti, so it gives no barrier for electrons for insulators like those.", "against_photoemission": "This very pair wasn't compared. In the check's Al₂O₃ on 4H-SiC, the insulator's conduction edge over the channel's valence edge is 0.82 eV below one group's measured value, and the barrier for holes is 0.71 eV above one group's measured value. In the check's Al₂Hf₂O₇ on 4H-SiC, the insulator's conduction edge over the channel's valence edge is 0.24 eV below one group's measured value, and the barrier for holes is 1.01 eV above one group's measured value. Nitrogen moves the valence edge, and this design may miss by another amount.", "percent_of_stacks_with_a_gap": 100.0, "channel_gap_ev": 3.137, "values": {"electron_barrier_ev": null, "hole_barrier_ev": 1.678, "insulator_gap_ev": 4.871, "density_g_cm3": 3.185, "optical_permittivity": 3.924}, "standard_errors_of_sampling": {"electron_barrier_ev": null, "hole_barrier_ev": 0.096, "insulator_gap_ev": 0.092, "density_g_cm3": 0.039, "optical_permittivity": 0.059}, "partly_crystallised_but_counted_with_the_rest": {"stacks": "0 of 10", "cells_of_the_glass": "0 of 6"}, "definitions": "The barrier for holes is the channel's valence edge less the insulator's, and that for electrons is the insulator's conduction edge less the channel's. By our own rule, the glass's valence edge passes over one filled level for every 20 anions, which in oxides usually puts it 0.2 to 0.7 eV under the highest, and with nitrogen can put it further. Its conduction edge passes over up to as many empty levels that are spread over fewer than ten atoms.", "run_times": ["r²SCAN and HSE06 on the channel's crystal in our DFT code (8 atoms): 8 s on 16 vCPUs (Intel Xeon).", "melt, quench and vibrations of the glass with PET-MAD, 6 runs (112 atoms): 2,227 to 2,305 s each on 4 vCPUs (AMD EPYC).", "r²SCAN relaxation of the glass in our DFT code, 6 runs (112 atoms): 220 to 938 s each on 16 vCPUs (AMD EPYC).", "levels of the glass in our DFT code, once with HSE06 and twice with dielectric-dependent PBE0, 6 runs (112 atoms): 280 to 652 s each on 16 vCPUs (AMD EPYC).", "melt and quench of the insulator on the channel with PET-MAD, 10 runs (286 atoms): 1,149 to 1,567 s each on 16 vCPUs (AMD EPYC).", "r²SCAN relaxation of the stack in our DFT code, 10 runs (382 atoms): 192 to 614 s each on 16 vCPUs (Intel Xeon)."]}